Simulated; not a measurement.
{"formula": "Mg3As2", "space_group": "P4_2/nmc", "property": "spin–orbit splittings at the band edges", "method": {"name": "r²SCAN with spin–orbit coupling", "program": "dft", "known_error": "In our tests on 11 semiconductors with no atom heavier than tellurium, r²SCAN's split-off energies were typically 5% under the measured ones (in Carrier and Wei, arXiv:cond-mat/0403409), while its gaps are usually too narrow, and its spin splittings have had only one test against measurement (Sakano et al., arXiv:1205.3005)."}, "notes": ["The bands, and so the gap, were made self-consistent with spin–orbit coupling, with no atom moved.", "The crystal has an inversion, which with time reversal keeps every level twofold, so no band's spins are split.", "The remaining notes are on the crystal's structure and ground state.", "The gap in r²SCAN is typically 20 to 30% too narrow, by our tests."], "caution": "Some of these results are doubtful; see the notes after them.", "values": {"r²SCAN_gap_without_the_coupling_eV": 1.72, "r²SCAN_gap_with_the_coupling_eV": 1.63, "valence_top_at": "Γ", "conduction_bottom_at": "Γ", "valence_spin_splitting_meV": 0, "valence_spin_splitting_coefficient_α_eV_Å": 0, "conduction_spin_splitting_meV": 0, "conduction_spin_splitting_coefficient_α_eV_Å": 0}, "measured": ["Measured on Mg3As2 (cubic, Ia-3): band gap 2.6 eV."], "structure": {"origin_choice": 2, "cell": {"a": 8.728, "c": 12.445}, "sites": [["Mg", "8g", 0.25, 0.0275, 0.1219], ["Mg", "8g", 0.25, 0.5065, 0.381], ["Mg", "8g", 0.25, 0.5238, 0.8595], ["As", "4c", 0.75, 0.25, 0.5022], ["As", "4d", 0.25, 0.25, 0.481], ["As", "8f", 0.0066, 0.9934, 0.25]], "relaxed_in": "r²SCAN", "starting_structure": "a guess, made by putting other elements into another crystal's structure, and relaxing or resizing it with learned potentials"}, "ground_state": {"method": "r²SCAN", "program": "dft", "energy_above_hull_meV_per_atom": 18, "magnetic_order": "none"}, "notes_on_the_results": {"notes": ["Without the coupling, the valence edge at Γ has three levels within 71 meV. With it, the second pair of levels there lies 38 meV lower than the first, and the third 282 meV lower. The closest fit to one threefold level has a split-off energy of 256 meV. That doesn't count as a value, since without the coupling another level lies only 143 meV beyond them, and may be among those pairs.", "Without the coupling, the conduction edge isn't a threefold level that lies clear of the other bands, so it gets no split-off energy.", "The remaining notes are on the crystal's structure and ground state.", "The crystal lies 18 meV per atom above another structure of this formula, a measured one (COD 1011347) in space group Ia-3."]}, "run_times": {"this_property": ["r²SCAN+SOC single point with band energies (40 atoms, 18 k-points, with a search for the band edges over many further k-points): 68 s on 16 vCPUs (Intel Xeon)."]}}